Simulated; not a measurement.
{"formula": "SnS", "space_group": "Cmc2_1", "property": "Seebeck coefficient against doping and temperature", "of": {"carriers": "electrons"}, "method": {"name": "Boltzmann equation at a constant relaxation time, on HSE06's bands with spin–orbit coupling, as our own script fitted them to its levels and r²SCAN's", "program": "The DFT code and BoltzTraP2 26.3.1", "known_error": "In our only tests with gaps over 1 eV in r²SCAN, on three oxides and TiCoSb, whose gaps reach 2.2 eV, it fell short of all 14 measured coefficients, typically by a third."}, "notes": ["BoltzTraP2 interpolated the bands from 554 k-points that symmetry leaves distinct, and misses further points near the edges by about 1 meV.", "Each mass is that of one parabolic band with as many electrons and the same conductivity or Seebeck coefficient.", "The values without an axis are for grains of all orientations side by side.", "While one sign of carrier conducts, the coefficient depends on how the relaxation time changes with energy, and not on its length. The second set of values has scattering in proportion to the density of states, which in doped crystals missed measurements by more, nearly always falling short, and sometimes had the wrong sign.", "Doping only moves the Fermi level in the static crystal's bands, which is crude at 10²¹ per cm³. Phonon drag and polarons are left out, and whether the crystal can be so doped or so heated isn't calculated.", "The remaining notes are on the crystal's structure and ground state.", "A real form can lie above another if it is made at high pressure or temperature. DFT can also misrank two forms, as r²SCAN puts rutile above anatase, and hcp Co above bcc."], "caution": "The crystal's structure or ground state is in some doubt; see the notes after the results.", "values": {"net_doping_per_cm3": [1e+18, 1e+19, 1e+20, 1e+21], "seebeck_coefficient_microvolt_per_K": {"300 K": [-379, -194, -85, -42], "600 K": [-504, -312, -162, -79], "900 K": [-596, -401, -228, -110]}, "seebeck_coefficient_with_scattering_by_density_of_states_microvolt_per_K": {"300 K": [-324, -142, -25, -8], "600 K": [-413, -221, -66, -16], "900 K": [-477, -282, -111, -28]}, "seebeck_coefficient_by_axis_microvolt_per_K": {"a": {"300 K": [-389, -207, -119, -46], "600 K": [-555, -364, -206, -86], "900 K": [-650, -454, -270, -118]}, "b": {"300 K": [-376, -189, -68, -40], "600 K": [-484, -292, -138, -74], "900 K": [-568, -373, -204, -105]}, "c": {"300 K": [-389, -206, -114, -40], "600 K": [-544, -353, -193, -79], "900 K": [-633, -437, -254, -112]}}, "conductivity_over_relaxation_time_1e18_per_ohm_m_s": {"300 K": [0.11, 1.1, 10, 90], "600 K": [0.1, 1.0, 10, 87], "900 K": [0.1, 1.0, 9.7, 83]}, "conductivity_over_relaxation_time_by_axis_1e18_per_ohm_m_s": {"a": {"300 K": [0.033, 0.33, 4.7, 70], "600 K": [0.041, 0.42, 5.3, 67], "900 K": [0.051, 0.52, 5.8, 64]}, "b": {"300 K": [0.24, 2.4, 21, 130], "600 K": [0.22, 2.2, 19, 120], "900 K": [0.19, 1.8, 17, 120]}, "c": {"300 K": [0.045, 0.45, 6.1, 72], "600 K": [0.054, 0.55, 6.6, 70], "900 K": [0.062, 0.63, 6.8, 67]}}, "undoped_seebeck_coefficient_microvolt_per_K": {"900 K": -191}, "undoped_seebeck_coefficient_with_scattering_by_density_of_states_microvolt_per_K": {"900 K": -350}, "undoped_seebeck_coefficient_by_axis_microvolt_per_K": {"a": {"900 K": -40}, "b": {"900 K": -658}, "c": {"900 K": 305}}, "undoped_conductivity_over_relaxation_time_1e18_per_ohm_m_s": {"900 K": 0.0014}, "undoped_conductivity_over_relaxation_time_by_axis_1e18_per_ohm_m_s": {"a": {"900 K": 0.00083}, "b": {"900 K": 0.0019}, "c": {"900 K": 0.0015}}, "undoped_carriers_of_each_sign_per_cm3": {"900 K": 8500000000000000.0}, "fermi_level_above_the_conduction_band_bottom_eV": {"300 K": [-0.05, 0.02, 0.17, 0.44], "600 K": [-0.16, -0.03, 0.14, 0.42], "900 K": [-0.3, -0.12, 0.09, 0.4]}, "conductivity_mass_in_electron_masses": {"300 K": [0.26, 0.27, 0.27, 0.31], "600 K": [0.27, 0.27, 0.28, 0.32], "900 K": [0.28, 0.28, 0.29, 0.34]}, "seebeck_mass_in_electron_masses": {"300 K": [0.41, 0.42, 0.64, 1.4], "600 K": [0.54, 0.56, 0.74, 1.4], "900 K": [0.74, 0.75, 0.88, 1.3]}, "highest_power_factor_over_relaxation_time_1e10_W_per_m_K2_s": {"300 K": 15, "600 K": 54, "900 K": 100}, "doping_at_that_power_factor_per_cm3": {"300 K": 1e+21, "600 K": 1e+21, "900 K": 1e+21}, "seebeck_coefficient_at_that_power_factor_microvolt_per_K": {"300 K": -42, "600 K": -79, "900 K": -110}, "with_a_coefficient_of_at_least_100_microvolt_per_K": {"highest_power_factor_over_relaxation_time_1e10_W_per_m_K2_s": {"300 K": 5.9, "600 K": 47}, "doping_at_that_power_factor_per_cm3": {"300 K": 6e+19, "600 K": 5e+20}, "seebeck_coefficient_at_that_power_factor_microvolt_per_K": {"300 K": -100, "600 K": -101}}, "gap_of_these_bands_eV": 1.39}, "structure": {"cell": {"a": 3.977, "b": 11.472, "c": 4.328}, "sites": [["Sn", "4a", 0, 0.1212, 0], ["S", "4a", 0, 0.3451, 0.103]], "relaxed_in": "r²SCAN+rVV10", "starting_structure": "a calculated one from the Alexandria database"}, "ground_state": {"method": "r²SCAN+rVV10", "program": "dft", "energy_above_hull_meV_per_atom": 7, "magnetic_order": "none"}, "notes_on_the_results": {"notes": ["The bands are r²SCAN's, corrected by a fit to HSE06's own levels at 70 k-points. Near the edges the fit misses a point that is left out of it by about 4 meV, on average.", "The bands have a gap of 1.39 eV, against a gap of 1.10 eV in r²SCAN with spin–orbit coupling.", "Within 0.3 eV of their bottom, the conduction bands have minima at the zone-boundary point k = (0, 1, 0) (one valley), at a point near k = (0.39, 0.01, 0) (2 valleys, in one spin–orbit branch, 0.12 eV higher), at a point near k = (0, 0.92, 0.3) (2 valleys, in one spin–orbit branch, 0.15 eV higher), at a point near k = (0.38, 0, 0) (2 valleys, in one spin–orbit branch, 0.21 eV higher) and further off at other points. Here k is in the reciprocal axes of the conventional cell. Valleys with a barrier of under 15 meV between them count as one. Where the coupling parts the spins, a valley that is named for a point may lie beside it.", "The undoped values hang on the gap, and the coefficient above all on the assumption that electrons and holes have the same relaxation time. At 900 K they hold only for a perfect crystal, since a real one's defects can outnumber so few carriers. At 300 and 600 K the gap is too wide for the sums to give them.", "The highest power factor is sought among the dopings of 10¹⁷ to 10²¹ per cm³ that give the coefficient the carriers' own sign, and leave the Fermi level within 0.5 eV of the gap. At 300, 600 and 900 K it is still rising at one of those limits. At 300 and 600 K its coefficient is under 100 μV/K in size, so the carriers' own conduction of heat would leave a poor thermoelectric.", "The remaining notes are on the crystal's structure and ground state.", "The crystal lies 7 meV per atom above another structure of this formula, a measured one (COD 8104281) in space group Pnma.", "At its size, the gap in r²SCAN+rVV10 is typically 20 to 40% too narrow, by our tests, and can be under half the real one."]}, "run_times": {"this_property": ["r²SCAN single point, 2 runs (4 atoms): 6 s (120 k-points) and 11 s (420 k-points) on 4 vCPUs (AMD EPYC).", "r²SCAN single point with band energies, 4 runs (4 atoms, 120 k-points): from 6 s (bands at 37 k-points) to 11 s (bands at 120 k-points) on 4 vCPUs (AMD EPYC), summing to 30 s.", "r²SCAN+SOC single point with band energies, 4 runs (4 atoms, 120 k-points): from 11 s (bands at 80 k-points) to 13 s (bands at 98 k-points) on 16 vCPUs (Intel Xeon), summing to 49 s.", "r²SCAN+SOC single point with band energies, 4 runs (4 atoms, 120 k-points): from 9 s (bands at 4 k-points) to 12 s (bands at 22 k-points) on 4 vCPUs (Intel Xeon), summing to 41 s.", "Gaussian-process model of a hybrid's correction to the bands, 3 runs: 2 to 3 s each on 4 vCPUs (Intel Xeon), summing to 7 s.", "HSE06+SOC single point with band energies, 2 runs (4 atoms, 72 k-points, light settings): 29 s (bands at 20 k-points) and 90 s (bands at 28 k-points) on 16 vCPUs.", "BoltzTraP2, band interpolation and Boltzmann transport (4 atoms, 10 bands, 554 irreducible k-points): 44 s on 4 vCPUs (Intel Xeon).", "BoltzTraP2, band interpolation and search for valleys (4 atoms, 10 bands, 554 irreducible k-points): 35 s on 4 vCPUs (Intel Xeon).", "Together these used 56 vCPU-minutes."]}}